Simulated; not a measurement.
{"formula": "CdIn2Se4", "space_group": "I-42m", "property": "refractive index and optical absorption", "method": {"name": "r²SCAN+rVV10 by independent particles, moved to HSE06's gap, without excitons, local fields, phonons or spin–orbit coupling", "program": "dft", "known_error": "In our tests on 54 crystals with direct gaps over 1.2 eV, it missed the refractive index measured below the gap by 3% on average, while Abbe numbers were about a quarter too high, and absorption near the edge was often only half the measured."}, "notes": ["The onsets share the error of HSE06's gap. In our tests on 150 semiconductors to which it gave 1 to 4 eV, HSE06 missed the measured gap by 0.3 eV on average, and was up to about 1 eV too narrow in ionic ones.", "The remaining notes are on the crystal's structure and ground state.", "The gap in r²SCAN+rVV10 is typically 20 to 30% too narrow, by our tests."], "caution": "Some of these results are doubtful; see the notes after them.", "values": {"refractive_index_at_long_wavelengths": 2.58, "electronic_permittivity": 6.68, "refractive_index_at_589_nm": 2.87, "refractive_index_at_589_nm_by_polarisation": {"across c": 2.85, "along c": 2.93}, "birefringence_at_long_wavelengths": 0.015, "birefringence_at_589_nm": 0.083, "abbe_number": null, "onset_of_direct_absorption_at_1_per_μm_eV": 1.78, "onset_above_band_gap_eV": 0.05, "onset_of_direct_absorption_at_10_per_μm_eV": 2.99, "direct_absorption_at_589_nm_per_μm": 4.0, "efficiency_of_an_ideal_solar_cell_0.5_μm_thick_by_direct_absorption_percent": 26.2}, "structure": {"cell": {"a": 5.793, "c": 23.742}, "sites": [["Cd", "4e", 0, 0, 0.1259], ["In", "4c", 0, 0.5, 0], ["In", "4d", 0, 0.5, 0.25], ["Se", "8i", 0.222, 0.222, 0.317], ["Se", "8i", 0.2256, 0.2256, 0.5672]], "relaxed_in": "r²SCAN+rVV10", "starting_structure": "a calculated one from the Materials Cloud three-dimensional crystals database, as copied in the data set Massive Atomic Diversity"}, "ground_state": {"method": "r²SCAN+rVV10", "program": "dft", "energy_above_hull_meV_per_atom": 0, "magnetic_order": "none"}, "notes_on_the_results": {"notes": ["Every transition is moved up by 0.46 eV, which makes the least direct gap 1.73 eV, as in HSE06. That is also its band gap.", "The transition across r²SCAN+rVV10's least direct gap, at Γ, is allowed: its Kane energy 2|p|²/m is 5.07 eV, as a mean over polarisations (7.6 across c and 0.00 along c). That is summed over the 2 transitions within about 0.03 eV of the lowest.", "Some polarisation reaches 1 per μm at 1.75 eV, and at 1.91 eV all of them do, a spread of 0.16 eV. By axis, it is first reached at 1.75 eV across c and 1.91 eV along c.", "Up to 9 eV, the mean ε₂, smoothed by 0.1 eV, has peaks of 8.6 at 4.8 eV, 10 at 6.1 eV and 7.8 at 7.5 eV.", "Light of 589 nm lies above the direct gap, so the index there is the real part of a complex one, which we haven't tested and which can change fast with the wavelength. The mean index rises by 0.0189 from 656 to 486 nm, for an Abbe number of 99.2, which doesn't count, since the crystal absorbs at or near those wavelengths.", "Sunlight (AM1.5G) offers 21.7 mA/cm² above the band gap of 1.73 eV, of which a film 500 nm thick on a mirror, with no reflection at its front, absorbs 19.9. With only the radiative loss of a perfect absorber with that gap, a film's efficiency would be 26.2%.", "Spin–orbit coupling, which is left out, narrows the least direct gap by 0.14 eV, and may move the onsets by as much."]}, "run_times": {"this_property": ["HSE06 single point with band energies (14 atoms, 75 k-points, bands at 3 k-points): 96 s on 16 vCPUs (Intel Xeon).", "r²SCAN+rVV10 single point with independent-particle optics (14 atoms, 75 k-points, 181 bands, k·p interpolation between the k-points): 3.0 min on 4 vCPUs (Intel Xeon).", "r²SCAN+rVV10 single point with independent-particle optics (14 atoms, 75 k-points, 1 k-point for the optics, 23 empty bands): 96 s on 4 vCPUs (Intel Xeon).", "Together these used 44 vCPU-minutes."]}}